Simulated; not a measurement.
{"formula": "Ba2CuFe2F14", "space_group": "C2/c", "property": "magnetic ground state among collinear orders", "method": {"name": "r²SCAN+U (U = 2.5 eV on Fe)", "program": "dft", "known_error": "On oxides and halides with a U in our tests, it told rightly whether a magnet has a net moment or is an antiferromagnet in 158 of 184, missed measured ordered moments by 0.3 μB on average, and gave an order to 10 of 11 that really have none. Its competing phases and elements may have used any of our builds. Put on one zero, their energies agreed within 0.13 meV per atom in nine of ten, but about one magnetic run in fifty ended in another state."}, "notes": ["The moments are spins alone, and a site's is that within a sphere whose radius is about 0.4 of its atom's shortest bond.", "A label such as F1 counts that element's sites, in the structure's order."], "caution": "Some of these results are doubtful; see the notes after them.", "values": {"magnetic_order": "ferrimagnetic", "kind_of_order_is_decided_in_this_method": false, "net_moment_μB_per_formula_unit": 7.0, "magnetisation_T": 0.3, "site_moments_μB": {"Cu": -1.16, "Fe": 3.64, "F1": 0.07, "F2": -0.14, "F3": -0.04, "F4": 0.06, "F5": -0.07, "F6": 0.12}, "list_of_orders": [{"order": "spins opposed in all of the Cu–Fe pairs at 3.62 Å, all at 3.65 Å, all of the Fe–Fe pairs at 4.77 Å and all of the Cu–Fe pairs at 5.59 Å", "energy_meV_per_magnetic_atom": -39}, {"order": "the ground state's order (spins opposed in all of the Cu–Fe pairs at 3.62 Å, all at 3.65 Å, none of the Fe–Fe pairs at 4.77 Å and all of the Cu–Fe pairs at 5.59 Å)", "energy_meV_per_magnetic_atom": -39}, {"order": "spins opposed in all of the Cu–Fe pairs at 3.62 Å, all at 3.65 Å, all of the Fe–Fe pairs at 4.77 Å and none of the Cu–Fe pairs at 5.59 Å", "energy_meV_per_magnetic_atom": -35}, {"order": "parallel spins", "energy_meV_per_magnetic_atom": 0}]}, "structure": {"cell": {"a": 13.963, "b": 5.136, "c": 15.174, "beta": 93.85}, "sites": [["Ba", "8f", 0.181, 0.4916, 0.1245], ["Cu", "4a", 0, 0, 0], ["Fe", "8f", 0.1175, 0.5061, 0.3749], ["F", "8f", -0.0052, 0.4662, 0.833], ["F", "8f", 0.0771, 0.0396, 0.1037], ["F", "8f", 0.0693, 0.3105, 0.4795], ["F", "8f", 0.1446, 0.2126, 0.315], ["F", "8f", 0.1, 0.1907, 0.9443], ["F", "8f", 0.1814, 0.2998, 0.7884], ["F", "8f", 0.2352, 0.4818, 0.4414]], "relaxed_in": "r²SCAN+U (U = 2.5 eV on Fe)", "starting_structure": "a calculated one from the Materials Project"}, "ground_state": {"method": "r²SCAN+U", "program": "dft", "energy_above_hull_meV_per_atom": 45}, "notes_on_the_results": {"notes": ["By their coarse meshes of k-points, the list's energies can be several meV off.", "In a separate calculation of its elastic constants at 0 K, a strain lowered the structure's energy, so it came out mechanically unstable. These values are for it undistorted.", "The crystal's relaxation moved far from the starting structure.", "The magnetic order is undecided, since the lowest states are too close to rank with confidence. One of them has opposed spins and no net moment, and the values are for another. Spins are opposed in all of the Cu–Fe pairs at 3.63 Å and in all at 3.67 Å. The pairs that F bridges at over 140° are Cu–F–Fe at 3.63 Å (141°), all opposed.", "This is the lowest state found from 19 collinear starts. The list's distances and energies, per Cu or Fe atom, are from rougher runs with fewer k-points, on the structure relaxed from parallel spins. With the two compared states relaxed and with the full k-points, this state lies 59 meV per Cu or Fe atom below parallel spins. The list leaves out further states, from −35 up.", "The electrons with a U may settle in several states, and this is the lowest that a search found in this cell.", "The crystal has moments on Cu, which has no U, and in our tests on such compounds so narrow a gap in r²SCAN+U was typically a seventh of HSE06's."]}}